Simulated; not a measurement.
{"formula": "C6H4F8N2P4", "space_group": "P-1", "property": "effective masses", "method": {"name": "r²SCAN+rVV10 without spin–orbit coupling or phonons, as the bare bands' conductivity masses, averaged over each edge's carriers at 300 K", "program": "The DFT code and BoltzTraP2 26.3.1"}, "notes": ["A carrier's mass is the harmonic mean over directions.", "The distance to the next band is the least at one k-point, among the states within 0.1 eV of the edge.", "Values are capped at 50 mₑ. A heavier mass is only rough, and the interpolation's noise can make it far too light.", "Coordinates of k are in the reciprocal axes of the conventional cell.", "The remaining notes are on the crystal's structure and ground state.", "In a crystal of molecules, the gap in r²SCAN+rVV10 was typically 35 to 45% narrower than by G₀W₀ in our tests."], "caution": "Some of these results are doubtful; see the notes after them.", "structure": {"cell": {"a": 7.28, "b": 8.64, "c": 10.063, "alpha": 83.9, "beta": 87.26, "gamma": 88.91}, "sites": [["C", "2i", 0.0126, 0.1389, 0.059], ["C", "2i", 0.1158, 0.876, 0.0366], ["C", "2i", 0.1284, 0.0137, 0.0955], ["C", "2i", 0.3325, 0.49, 0.5736], ["C", "2i", 0.4085, 0.3609, 0.5189], ["C", "2i", 0.4243, 0.6303, 0.5541], ["H", "2i", 0.0223, 0.2473, 0.1032], ["H", "2i", 0.231, 0.0219, 0.1681], ["H", "2i", 0.2034, 0.4802, 0.6312], ["H", "2i", 0.3674, 0.7319, 0.5964], ["P", "2i", 0.1569, 0.1786, 0.4196], ["P", "2i", 0.2052, 0.6223, 0.2128], ["P", "2i", 0.3336, 0.0791, 0.6648], ["P", "2i", 0.4277, 0.7109, 0.9743], ["N", "2i", 0.2425, 0.7508, 0.0751], ["N", "2i", 0.3089, 0.2168, 0.534], ["F", "2i", 0.0151, 0.551, 0.1768], ["F", "2i", 0.0346, 0.3335, 0.4156], ["F", "2i", 0.1119, 0.7383, 0.3096], ["F", "2i", 0.2771, 0.2363, 0.2873], ["F", "2i", 0.3266, 0.6681, 0.8464], ["F", "2i", 0.3142, 0.1844, 0.7848], ["F", "2i", 0.4697, 0.885, 0.9145], ["F", "2i", 0.4463, 0.9278, 0.3379]], "relaxed_in": "r²SCAN+rVV10", "starting_structure": "a measured one from the Crystallography Open Database"}, "values": {"electron_mass_mₑ": 2.5, "electron_masses_by_direction_mₑ": {"at 23° from [111]": 1.8, "at 18° from [1−1−1]": 2.2, "at 13° from [01−1]": 5.3}, "electron_density_of_states_mass_mₑ": 3.1, "effective_density_of_conduction_states_at_300_K_per_cm3": 1.4e+20, "conduction_bottom_at": "Γ", "distance_to_the_next_conduction_band_eV": 0.13, "hole_mass_mₑ": 6.5, "hole_masses_by_direction_mₑ": {"at 3° from [1−10]": 2.5, "at 9° from [11−1]": 23, "at 8° from [111]": "over 50"}, "hole_density_of_states_mass_mₑ": 8.0, "effective_density_of_valence_states_at_300_K_per_cm3": 5.7e+20, "valence_top_at": "zone-boundary point k = (0, 0.5, 0.5)", "distance_to_the_next_valence_band_eV": 0.05}, "ground_state": {"method": "r²SCAN+rVV10", "program": "dft", "energy_above_hull_meV_per_atom": 216, "magnetic_order": "none"}, "notes_on_the_results": {"notes": ["Holes, whose edge lies at the zone-boundary point k = (0, 0.5, 0.5): 2.48 mₑ at 3° from [1−10], 22.9 at 9° from [11−1] and 60 at 8° from [111], with a harmonic mean of 6.48. Their density-of-states mass, with all bands and valleys, is 8.03 mₑ. At the edge's own wavevector, the next band lies 0.17 eV lower. Among the states within 0.1 eV of the edge, that vertical distance falls to about 0.05 eV.", "The remaining notes are on the crystal's structure and ground state.", "Its volume ends 7% smaller than in the measured structure from which it began. The calculation leaves out thermal and zero-point expansion."], "on_the_method": {"known_error": "We have no test on crystals of molecules or on bands as narrow as its holes', whose masses depend strongly on the functional, and whose real carriers often hop as small polarons."}}, "run_times": {"this_property": ["r²SCAN+rVV10 single point with band energies, 6 runs (48 atoms, 18 k-points): from 9 s (bands at 1 k-point) to 36 s (bands at 320 k-points) on 16 vCPUs, summing to 2.7 min.", "BoltzTraP2, band interpolation and Boltzmann transport (48 atoms, 8 bands, 570 irreducible k-points): 4 s on 4 vCPUs (AMD EPYC).", "Together these used 44 vCPU-minutes."]}}